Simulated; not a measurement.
{"formula": "BaZrS3", "space_group": "Pnma", "property": "the gap in a hybrid that is tuned to an exact condition in this crystal", "method": {"name": "an optimally tuned hybrid, starting from the crystal as relaxed in r²SCAN+rVV10", "program": "Our DFT code; Quantum ESPRESSO 7.5 and the patched development version 8.0dev_s227 for the tuning; Wannier90 4.0.3", "run_in": "an optimally tuned hybrid with spin–orbit coupling", "in_general": "It is a PBE-based variant of Wing et al.'s hybrid (arXiv:2012.03278). Exact exchange has a share 1/ε∞ at long range. At short range it is tuned until removing an electron from a valence Wannier function costs its level's depth. Elements beyond Ni bring spin–orbit coupling. On 16 simple solids' measured cells, ours missed measured gaps by 0.13 eV on average, 0.4 at worst, allowing for omitted zero-point motion. Quantum ESPRESSO gives the energies, Wannier90 the function, pydefect the images' term and our DFT code the bands. Our own scripts find the share and the function's level and spread, and take spin–orbit coupling and off-mesh edges from a simpler hybrid.", "caveats": ["With r²SCAN's permittivity in place of a hybrid's, this version's gaps lay 0.1 eV under the published method's on average in 16 solids, and 0.3 eV under at most."]}, "notes": ["The crystal as relaxed in r²SCAN+rVV10 was calculated, with no atom moved, in a hybrid based on PBE whose share of exact exchange changes smoothly with the distance between electrons, from one value to another, and is half-way at 1.3 Å. That distance, set by a range parameter of 0.2 per bohr, is held fixed. Quantum ESPRESSO and Wannier90 tuned the share, and our DFT code gave the bands.", "The share at short range was tuned on a Wannier function of the topmost isolated valence bands (9 per formula unit), the one whose mean level was highest in a first trial. Its centre is at S, and its spread is 2.60 Å²."], "values": {"band_gap_by_the_optimally_tuned_hybrid_in_eV": 1.97, "excess_of_the_least_direct_gap_over_the_band_gap_by_the_optimally_tuned_hybrid_in_eV": 0, "tuned_share_of_exact_exchange_at_short_range_in_%": 26.9, "spread_of_the_Wannier_function_that_it's_tuned_on_in_Å²": 2.6}, "structure": {"cell": {"a": 7.098, "b": 9.993, "c": 7.011}, "sites": [["Ba", "4c", 0.0467, 0.25, 0.4902], ["Zr", "4a", 0, 0, 0], ["S", "4c", 0.4951, 0.25, 0.5633], ["S", "8d", 0.2105, 0.533, 0.7105]], "relaxed_in": "r²SCAN+rVV10", "starting_structure": "a calculated one from the Materials Project"}, "notes_on_the_results": {"notes": ["At long range the share is 12.1%, the inverse of the electronic permittivity, which by perturbation theory in r²SCAN is 8.26, the mean of the principal values 8.19, 8.29 and 8.32.", "In exact theory, taking an electron out of the highest filled level costs just that level's depth. A solid's bands are too spread out to show whether a hybrid obeys this, so it is asked of the function. In a cell of 40 atoms, with 0.25 eV added for the hole's periodic images, taking the electron out cost 0.04 eV more than the depth at a share of 25%, and 0.04 eV less than the depth at a share of 29%. A straight line through those gives the tuned share, 26.9%. An error of a tenth in the images' term would move that by 1.3 points.", "Band gap in the tuned hybrid, with spin–orbit coupling: 1.97 eV, direct, at Γ. Without the coupling the band gap is 2.02 eV. The change that the coupling makes was found on a coarser k-mesh."]}, "run_times": {"this_calculation": ["Our DFT code, r²SCAN DFPT permittivity and Born charges with their ground state (20 atoms, 72 k-points, further k-points of its own for the field's response): 1.7 min on 16 vCPUs (AMD EPYC).", "pydefect, image-charge correction: 2 s on 4 vCPUs (Intel Xeon).", "Our DFT code, PBE-based global hybrid single point with band energies (20 atoms, 32 k-points, bands at 4 k-points): 96 s on 32 vCPUs (AMD EPYC).", "Our DFT code, PBE-based global hybrid single point with band energies (20 atoms, 8 k-points, bands at 8 k-points): 2.6 min on 16 vCPUs (Intel Xeon).", "Our DFT code, range-separated hybrid single point (20 atoms, 32 k-points): 68 s on 32 vCPUs (AMD EPYC).", "Our DFT code, range-separated hybrid single point (20 atoms, 8 k-points): 54 s on 16 vCPUs (Intel Xeon).", "Our DFT code, r²SCAN+SOC single point with band energies (20 atoms, 18 k-points, with a search for the band edges over many further k-points): 15 s on 16 vCPUs (AMD EPYC).", "Our DFT code, PBE-based global hybrid+SOC single point (20 atoms, 8 k-points): 11 min on 16 vCPUs (Intel Xeon)."]}}